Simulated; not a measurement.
{"formula": "N4I", "space_group": "Pna2_1", "property": "orbital make-up of the electronic states", "method": {"name": "r²SCAN+rVV10, with Löwdin's projections of the states", "program": "our DFT code", "known_error": "In our tests on 61 crystals, our DFT code and VASP agreed within 0.05 eV on a centre and 1 point on a share nine times in ten, but another choice of orbitals often changes a share by 10 to 60% of itself, and typically moves a centre by 0.1 eV, or by 0.3 for an early metal's d and 0.7 for a metal's p."}, "notes": ["Our DFT code projects the states on free atoms' orbitals, made orthogonal by Löwdin's method, and our own script averages over energy, so counts and shares are approximate.", "A shell's centre is the mean energy of the middle 80% of its filled states, over all its element's atoms, and its marks are the means around their 10% and 90% points. Its count includes its share of the bonds, so a formally empty shell has one too.", "What a shell has below the lowest energy that is counted, as in the 2s bands of N, O and F, is left out, so its count can be short.", "Energies are from the Fermi level, and states are counted down to −12 eV. A shell may have gaps between its marks, so its centre is a mean and needn't be a level. Weight in a distant band can pull a mark far out, and the centre too.", "Densities of states are of both spins, and are converged to about 5%, except beside narrow peaks and in dips. Those at the Fermi level are averaged over about 0.1 eV, so beside a steep edge they take in its tail.", "The rest of the states lies in shells that aren't named, such as most elements' outer s, or in no orbital, as between the atoms.", "These states are calculated without spin–orbit coupling, which would split I 5p."], "caution": "The crystal's structure or ground state is in some doubt; see the notes after the results.", "structure": {"cell": {"a": 7.967, "b": 11.809, "c": 5.571}, "sites": [["N", "4a", 0.04, 0.0833, -0.0089], ["N", "4a", 0.1028, 0.1289, 0.1364], ["N", "4a", 0.1897, 0.8088, 0.0003], ["N", "4a", 0.2902, 0.263, 0.6686], ["I", "4a", 0.0404, 0.4755, 0.0586]], "relaxed_in": "r²SCAN+rVV10", "starting_structure": "a calculated one from the Alexandria database"}, "values": {"filled_shells": {"N 2p": {"electrons_per_atom": 3.0, "centre_eV": -5.94, "lower_mark_eV": -7.8, "upper_mark_eV": -4.6}, "I 5p": {"electrons_per_atom": 4.9, "centre_eV": -2.04, "lower_mark_eV": -4.6, "upper_mark_eV": -0.7}}, "states_at_the_fermi_level_per_eV_per_atom": 0.049, "mean_states_per_eV_per_atom_in_ranges_from_the_fermi_level": {"−1.5 to 0 eV": 0.23, "−0.3 to 0 eV": 0.046, "0 to 0.3 eV": 0.044, "0 to 1.5 eV": 0.047}, "shares_at_the_fermi_level_percent": {"I 5p": 93, "N 2p": 1, "the rest": 6}, "states_at_the_fermi_level_per_eV_per_atom_of_its_element": {"N 2p": 0.0, "I 5p": 0.23}}, "ground_state": {"method": "r²SCAN+rVV10", "program": "our DFT code", "energy_above_hull_meV_per_atom": 31, "magnetic_order": "none"}, "notes_on_the_results": {"notes": ["Within 1.5 eV of the Fermi level the density of states, per eV and atom and averaged over about 0.1 eV, is highest (0.39) at −1.40 eV. It stays above half of that from −2.58 to −0.38 eV, which reaches beyond those 1.5 eV. Within 1.5 eV of the Fermi level it is lowest (0.043) at +0.05 eV.", "The remaining notes are on the crystal's structure and ground state.", "The crystal's relaxation moved far from the starting structure.", "The ground state's bands, in r²SCAN+rVV10, touch or overlap only slightly, and that functional can close a real gap."]}, "run_times": {"this_property": ["Our DFT code, r²SCAN+rVV10 single point with density of states, 3 runs (20 atoms, 648-point k-mesh for the density of states, spin-polarised): from 3.8 min (105 k-points) to 5.7 min (350 k-points) on 16 vCPUs (Intel Xeon), summing to 14 min."]}}